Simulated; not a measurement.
{"formula": "AgNb(PO4)2", "space_group": "C2/m", "property": "point defect", "of": {"defect": "N on O's site", "site": ["O", "8j", 0.076, 0.2647, 0.6672]}, "method": {"name": "r²SCAN supercell at one k-point, searched from several starting structures in PBEsol, corrected for its size, and set against HSE06's band edges", "program": "VASP 6.6.1, with our DFT code for the band edges and the permittivity, and pydefect 0.10.1 for the correction", "known_error": "Twenty-four acceptors' levels were 0.26 eV from measured ones on average, and mostly too deep, and localised holes were up to 0.8 eV too deep; formation energies were 0.5 eV off for Schottky and Frenkel pairs, nearly all in halides, and a like calculation of neutral oxygen vacancies was 0.8 eV off."}, "notes": ["N₂ and O₂ are taken as no richer than at 1000 K and 1 bar, and all else is at 0 K.", "Only the nearest neighbours are listed, so longer bonds may be left out. In such a compound of Nb, HSE06's gap may be too wide as well as too narrow, and the levels' depths err with it. The edges' error also passes into the formation energies of charged states, and of those with a shallow or localised carrier.", "The remaining notes are on the crystal's structure and ground state.", "r²SCAN puts Cu's and Ag's filled d levels too high, so such a compound's gap is typically 0.8 to 1.5 eV too narrow, and can close."], "caution": "Some of these results are doubtful; see the notes after them.", "structure": {"cell": {"a": 8.635, "b": 5.275, "c": 8.038, "beta": 98.95}, "sites": [["Ag", "2a", 0, 0, 0], ["Nb", "2c", 0, 0, 0.5], ["P", "4i", 0.3177, 0, 0.2892], ["O", "4i", 0.1997, 0, 0.4176], ["O", "4i", 0.2401, 0, 0.1112], ["O", "8j", 0.076, 0.2647, 0.6672]], "relaxed_in": "r²SCAN", "starting_structure": "a calculated one from the Alexandria database"}, "values": {"host_band_gap_eV": 2.99, "stable_charges": [0, -1], "further_charges_may_be_stable": true, "transition_levels": [{"charges": "0/-1", "above_valence_band_eV": 1.16, "below_conduction_band_eV": 1.83, "kind": "hole localised at the defect"}], "formation_energy_with_fermi_level_at_valence_band_top_eV": {"0": 3.59, "-1": 4.75}, "formation_energy_with_fermi_level_in_mid_gap_eV": 3.25, "growth_for_these_energies": {"favours_the_defect": "most", "chemical_potentials_from_elements_at_0_K_eV": {"N": -1.03, "O": -1.56}, "in_equilibrium_with": ["the phases into which the crystal would decompose, in its place", "elemental Ag", "N₂ gas at 1000 K and 1 bar", "solid AgPO₃ from the Materials Project", "solid NbO(PO₄) from the Materials Project", "solid Ag₂Nb₂(P₂O₇)₃ (structure by analogy)"]}, "unpaired_electrons": {"0": 1, "-1": 0}, "capture_of_a_carrier": {"charge_before": 0, "captures": "electron", "zero_phonon_line_eV": 1.83, "relaxation_energy_eV": 0.84, "mean_phonon_energy_meV": 77, "huang_rhys_factor": null, "classical_barrier_to_nonradiative_capture_eV": 0.29, "emission_peak_if_radiative_eV": 0.99, "emission_width_at_300_K_eV": 0.63}}, "ground_state": {"method": "r²SCAN", "program": "our DFT code", "energy_above_hull_meV_per_atom": 16, "magnetic_order": "none"}, "notes_on_the_results": {"notes": ["Charges from +1 to −1 were calculated, in a supercell of 48 atoms whose images lie 9.6 Å apart. There, at one mean-value k-point, away from Γ, VASP relaxed 13 defect structures with PBEsol, and then, with r²SCAN, the best at each charge that the defect held. A relaxation stops, often at its first step in the second functional, once it is predicted to gain under 4 meV more in the first or 8 meV in the second, and that gain is counted. One that runs out of steps may have up to 50 meV left. The size correction (after Kumagai and Oba) uses a static permittivity of 7.0 to 11.9 by axis. Of two sites it is on the one that is lowest at a charge of −1, by 0.01 eV in PBEsol. Its other charges were started only there, and on another site its levels may differ.", "Aligned by the mean electrostatic potential, HSE06's valence-band top lies 0.82 eV below r²SCAN's, and its conduction-band bottom 0.36 eV above r²SCAN's, whose gap is 1.81 eV with the supercell's settings. Unless it is said below, a deep level stays put while those edges move, so its depth changes by that edge's shift.", "At the level (0/−1) the hole is localised on a single Ag (one with 2 O neighbours). Its energy is taken from the orbital that it empties, in the distorted cell with that orbital filled, since r²SCAN would spread it out, and moves with the valence-band top from r²SCAN to HSE06. It isn't known whether the defect can turn positive, since no starting structure put a second hole into the first one's distortion.", "At a charge of −1, it has 1 P at 1.60 Å and 1 Nb at 1.87 Å, where O had 1 P at 1.55 Å and 1 Nb at 1.98 Å. At a charge of 0 the defect has the localised hole. 76% of its orbital is on one Ag, with 9% on one O nearby. The Ag's 2 bonds to O, of 2.12 Å, shorten by between 0.01 and 0.06 Å. The angle between those two bonds closes from 174° to 152°.", "These energies put the crystal 16 meV per atom above its competing phases of other formulas, which is within the functional's error, so it is taken as level with them, which narrows the chemical potentials' range or fixes them.", "At a charge of 0 the defect can capture an electron from the conduction-band bottom, which frees 1.83 eV. The atoms then move, by 6.2 amu^½ Å in mass-weighted distance, and give 0.84 eV to phonons, so the emission peaks at 0.99 eV. Of that relaxation, 0.39 eV is the correction for the cell's size, mostly for the ions' polarisation beyond it. The motion and its forces are only those within the cell. By the forces that set off that motion, the phonons' mean energy is 77 meV, and so the Huang–Rhys factor is 11. That makes the band 0.60 eV wide at half its height in the cold, and 0.63 eV at 300 K. The two states' parabolas cross 0.29 eV up, which is the classical barrier to capture without light. Any error in HSE06's gap passes into these energies. Stiff modes rule the phonons' mean energy, and far softer ones the atoms' motion, so that Huang–Rhys factor can't be trusted. The electron is taken from its band's edge, though by this method it first traps itself in this crystal, by 0.43 eV, which would lower the zero-phonon line by as much. In our tests in GaN, this method's emission peaks were 0.15 to 0.9 eV too low.", "At a charge of +1 at least one starting structure didn't settle, or rearranged the whole cell, and is left out. It didn't settle on every site, so a lower one may have been missed. At a charge of +1, r²SCAN's own state would be stable. It is left out, since this method can't put a further hole's energy on the same footing as the trapped first one's, so the defect may well turn positive.", "These further numbers aren't settled. A state at a charge of +1 isn't counted, since this method can't put a further, loosely held hole on the same footing as the trapped first one. If it is counted, then by r²SCAN's own states, at +1, 0 and −1, without the trapped one, (+1/0) lies 0.39 eV above the valence-band top.", "By this method a hole also traps itself in the perfect crystal, by 0.60 eV, so no more than the rest of its depth binds it to the defect."]}, "run_times": {"this_property": ["Our DFT code, r²SCAN single point (12 atoms, 63 k-points): 8 s on 4 vCPUs (Intel Xeon).", "Our DFT code, HSE06 single point with band energies (12 atoms, 63 k-points, bands at 5 k-points): 1.8 min on 16 vCPUs (Intel Xeon).", "Our DFT code, r²SCAN single point with band energies (12 atoms, 108 k-points, bands at 4 k-points): 8 s on 4 vCPUs (Intel Xeon).", "Our DFT code, r²SCAN DFPT Γ-point phonons, permittivity and Born charges with their ground state (12 atoms, 96 k-points, further k-points of its own for the field's response): 28 s on 16 vCPUs (AMD EPYC).", "pydefect, finite-size charge corrections, 25 runs: 1 to 4 s each on 4 vCPUs, summing to 51 s.", "Its runs, timed or not, include those on the perfect crystal, and any on an element, but not those behind its hull of competing phases."]}}